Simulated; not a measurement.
{"formula": "RuIn3", "space_group": "P4_2/mnm", "property": "sound speeds, the Debye temperature, and rough estimates of the thermal conductivity", "method": {"name": "Christoffel's equation for sound, starting from the crystal as relaxed in r²SCAN", "program": "dft", "run_in": "r²SCAN", "by_quantity": ["Debye temperature, longitudinal speed of sound, transverse speed of sound: r²SCAN, from the elastic constants"], "in_general": "The elastic constants, from strained cells in the ground state's own method, give the speeds and the Debye temperature. Cahill's model gives the conductivity of a glass, and Slack's formula a rough one for the crystal, with no scattering calculated and the anharmonicity guessed from Poisson's ratio. In our test on 51 measured crystals, with r²SCAN's elastic constants, Slack's was typically off by a factor of 2.6, either way. The ground state's own program gives the stresses. Our own scripts fit the elastic constants to them, and apply the published formulas."}, "structure": {"cell": {"a": 7.023, "c": 7.298}, "sites": [["Ru", "4f", 0.1561, 0.1561, 0], ["In", "4c", 0, 0.5, 0], ["In", "8j", 0.3449, 0.3449, 0.2636]], "relaxed_in": "r²SCAN", "starting_structure": "a calculated one from the Materials Project"}, "values": {"longitudinal_sound_speed_of_a_polycrystal_in_km/s": 4.49, "shear_sound_speed_of_a_polycrystal_in_km/s": 2.55, "Debye_mean_of_the_sound_speeds_in_km/s": 2.82, "highest_sound_speed_in_any_direction_in_km/s": 4.71, "lowest_sound_speed_in_any_direction_in_km/s": 2.09, "acoustic_impedance_of_a_polycrystal_in_MRayl": 36.9, "Debye_temperature_from_the_elastic_constants_in_K": 297, "least_lattice_thermal_conductivity_at_300_K_by_Cahill's_model_in_W/(m_K)": 0.63, "lattice_thermal_conductivity_at_300_K_by_Slack's_formula_in_W/(m_K)": 5.7}, "notes_on_the_results": {"notes": ["Sound, from the elastic constants by the DFT code's r²SCAN: in a polycrystal 4.49 km/s lengthwise and 2.55 in shear, from a bulk modulus of 94.2 GPa, a shear modulus of 53.5 GPa and a density of 8.22 g/cm³. Its acoustic impedance is 36.9 MRayl.", "The three waves' speeds in km/s are 4.48, 2.83 and 2.77 along a; 3.85, 2.83 and 2.83 along c. Over all directions they range from 2.09 to 4.71.", "Debye temperature: 297 K, from a mean speed of 2.82 km/s, which is over the single crystal's directions and weights the slowest waves most.", "Cahill's model gives 0.63 W/(m K) at 300 K for the conductivity that its lattice would have as a glass, which is roughly the least that it could have.", "Slack's formula gives 5.7 W/(m K) at 300 K, for 16 atoms in the primitive cell and a Grüneisen parameter of 1.56, which is only guessed from Poisson's ratio, 0.26. No scattering of phonons was calculated."]}, "run_times": {"this_calculation": ["r²SCAN relaxation in a fixed cell for the elastic constants, 3 runs (16 atoms, 10×10×10 k-mesh, 4 steps): 2.4 to 6.1 min each on 16 vCPUs, summing to 11 min.", "r²SCAN relaxation in a fixed cell for the elastic constants (16 atoms, 10×10×10 k-mesh, 3 steps): 23 s on one H100 GPU.", "Together these used 3.1 vCPU-hours and 23 s of an H100."]}}